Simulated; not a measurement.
{"formula": "Ba2HfSe4", "space_group": "I4/mmm", "property": "relaxed structure and formation energy", "method": {"name": "r²SCAN+rVV10", "program": "dft", "known_error": "On compounds with a large volume per atom in our tests, it missed measured formation enthalpies by 0.06 eV per atom and volumes by 1.7% on average. Its competing phases and elements may have used any of our builds. Put on one zero, their energies agreed within 0.13 meV per atom in nine of ten, but about one magnetic run in fifty ended in another state."}, "notes": ["The values with spin–orbit coupling rest on a further run, with no atom moved. All the others leave it out.", "The hull is built from a list of measured and predicted phases of these elements, in the same method. Most of those were relaxed by a learned potential and then loosely by DFT, which in a few left the potential's cell as it was.", "In our tests the cohesive energies of 22 transition metals missed by 0.4 eV per atom on average, and a compound carries its elements' errors in proportion.", "A label such as Se1 counts that element's sites, in the structure's order.", "The formation energy is relative to bcc Ba, hcp Hf and trigonal Se.", "Our list of phases has no other structure of this formula, so none was compared."], "caution": "Some of these results are doubtful; see the notes after them.", "structure": {"cell": {"a": 5.135, "c": 16.347}, "sites": [["Ba", "4e", 0, 0, 0.3585], ["Hf", "2a", 0, 0, 0], ["Se", "4c", 0, 0.5, 0], ["Se", "4e", 0, 0, 0.1643]], "relaxed_in": "r²SCAN+rVV10", "before_relaxation": {"source": "a calculated one from the Alexandria database", "space_group": "I4/mmm", "cell": {"a": 5.188, "c": 16.507}, "sites": [["Ba", "4e", 0, 0, 0.3582], ["Hf", "2a", 0, 0, 0], ["Se", "4c", 0, 0.5, 0], ["Se", "4e", 0, 0, 0.1636]]}}, "values": {"formation_energy_eV_per_atom": -2.042, "energy_above_hull_meV_per_atom": 40, "cohesive_energy_eV_per_atom": 5.18, "band_gap_eV": 0.8, "gap_is_direct": false, "least_direct_gap_eV": 0.97, "density_g_per_cm3": 5.93, "volume_Å3_per_atom": 30.78, "magnetic_order": "none", "formation_energy_with_spin_orbit_eV_per_atom": -2.041, "band_gap_with_spin_orbit_eV": 0.77, "least_direct_gap_with_spin_orbit_eV": 0.8, "dimensions_of_bonding": 3, "is_polar": false, "nearest_neighbours_Å": {"Hf–Se": 2.57, "Ba–Se": 3.18}, "neighbours": {"Ba": "9 Se (1 at 3.18, 4 at 3.46 and 4 at 3.65 Å)", "Hf": "6 Se (4 at 2.57 and 2 at 2.69 Å) [HfSe₆ octahedron]", "Se1": "2 Hf at 2.57 Å (180° apart) and 4 Ba at 3.46 Å", "Se2": "1 Hf at 2.69 Å and 5 Ba (1 at 3.18 and 4 at 3.65 Å)"}, "lowest_mixture_of_other_formulas": [{"formula": "Ba4HfSe6", "space_group": "R-3c", "share_of_atoms": 0.524, "formation_energy_eV_per_atom": -2.208, "structure_is_from": "our own calculations"}, {"formula": "BaHfSe3", "space_group": "Pnma", "share_of_atoms": 0.476, "formation_energy_eV_per_atom": -1.942, "structure_is_from": "our own calculations"}], "energy_above_that_mixture_meV_per_atom": 40}, "notes_on_the_results": {"notes": ["A learned potential took the relaxation's first steps, and DFT finished it. Its relaxation looked for no distortion of lower symmetry, except any that an order of spins or orbitals brings. A separate calculation of its harmonic phonons, in the same method, gave an imaginary mode. That may mean that the crystal would distort at 0 K. These values are for the structure as given.", "Through its 9 Se, Ba shares faces with 5 Ba and 4 Hf, edges with 4 Ba, and corners with 8 Ba and 1 Hf. Through its 6 Se, Hf shares faces with 8 Ba, and corners with 2 Ba and 4 Hf (Hf–Se–Hf 180°).", "The relaxed crystal is itself among the listed phases, one built by analogy with a form of Ba₂HfS₄.", "No moments survive from a start with parallel spins.", "The band gap is indirect, from the zone-boundary point k = (0.5, 0.5, 0) to Γ. The least direct gap lies at Γ. Here k is in the reciprocal axes of the conventional cell.", "At its size, the gap in r²SCAN+rVV10 is typically 20 to 40% too narrow, by our tests, and can be under half the real one."]}, "run_times": {"relaxation_and_ground_state": ["The learned potential PET-MAD, first guess at the structure, which DFT may not use (7 atoms): 12 s on 4 vCPUs (Intel Xeon).", "r²SCAN+rVV10 single point, 4 runs (7 atoms): from 7 s (75 k-points) to 12 s (256 k-points) on 4 vCPUs (AMD EPYC), summing to 35 s.", "r²SCAN+rVV10 relaxation (7 atoms, 100 k-points, 5 steps): 14 s on 4 vCPUs (AMD EPYC).", "r²SCAN+rVV10 single point with band energies, 4 runs (7 atoms, 100 k-points): from 9 s (bands at 11 k-points) to 15 s (bands at 61 k-points) on 4 vCPUs (AMD EPYC), summing to 46 s.", "r²SCAN+rVV10+SOC single point with band energies (7 atoms, 75 k-points, bands at 8 k-points): 8 s on 16 vCPUs (AMD EPYC).", "Together these used 9.3 vCPU-minutes."]}}